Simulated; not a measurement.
{"formula": "Sr2NpO5(OH)", "space_group": "P1", "property": "band gap", "method": {"name": "HSE06, without phonons or spin–orbit coupling, but for the values that name the coupling", "program": "dft", "known_error": "In our three tests on gaps that end in an empty f level, HSE06 without spin–orbit coupling lay 0 to 1.1 eV above the measured optical gap."}, "notes": ["HSE06's band edges were sought on its k-mesh, at points where the ground state's bands lie at or near their edges, and where its own levels pointed to a narrower gap. So a place that symmetry doesn't fix is usually taken from those bands, and is only rough.", "The change that spin–orbit coupling makes to the gap is from HSE06 made self-consistent with it.", "Coordinates of k are in the reciprocal axes of the conventional cell."], "structure": {"cell": {"a": 4.736, "b": 6.139, "c": 6.278, "alpha": 106.01, "beta": 106.05, "gamma": 112}, "sites": [["Sr", "1a", 0, 0, 0], ["Sr", "1a", 0.1212, 0.4147, 0.6512], ["Np", "1a", 0.5611, 0.6912, 0.3125], ["O", "1a", 0.015, 0.9482, 0.3873], ["O", "1a", 0.1232, 0.4652, 0.2736], ["O", "1a", 0.4119, 0.8122, 0.0564], ["O", "1a", 0.4512, 0.3837, 0.0179], ["O", "1a", 0.6436, 0.0335, 0.633], ["O", "1a", 0.7257, 0.6002, 0.5895], ["H", "1a", 0.4255, 0.0278, 0.5912]], "relaxed_in": "r²SCAN", "starting_structure": "a calculated one from the Alexandria database"}, "values": {"band_gap_eV": 3.09, "gap_type": "indirect, but nearly direct", "valence_top_at": "near k = (0.38, 0.2, −0.08)", "conduction_bottom_at": "zone-boundary point k = (0.5, −0.5, 0)", "least_direct_gap_eV": 3.11, "least_direct_gap_at": "zone-boundary point k = (0.5, 0, 0)", "band_gap_with_spin_orbit_eV": 2.73, "gap_type_with_spin_orbit": "indirect", "least_direct_gap_with_spin_orbit_eV": 2.78}, "ground_state": {"method": "r²SCAN", "program": "dft", "energy_above_hull_meV_per_atom": 76, "band_gap_eV": 1.45, "band_gap_with_spin_orbit_eV": 1.11, "magnetic_order": "none"}, "run_times": {"this_property": ["HSE06 single point with band energies, 2 runs (10 atoms): 34 s (36 k-points, bands at 4 k-points) and 3.5 min (112 k-points, bands at 5 k-points) on 16 vCPUs (Intel Xeon).", "HSE06+SOC single point with band energies (10 atoms, 36 k-points, bands at 4 k-points): 4.2 min on 16 vCPUs (Intel Xeon).", "Together these used 2.2 vCPU-hours."]}}